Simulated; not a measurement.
{"formula": "La2O3", "space_group": "P-3m1", "property": "infrared spectrum", "method": {"name": "r²SCAN, from the harmonic vibrations at Γ and the Born charges", "program": "dft", "known_error": "In our tests of r²SCAN on 200 measured infrared and Raman lines of 41 crystals, half of the frequencies were within 1.6% and nine in ten within 7%, soft ones worst, but no intensity was compared with a measurement."}, "notes": ["By symmetry, the optical modes are 2A1g + 2Eg, seen in Raman spectra alone; and 2A2u + 2Eu, seen in infrared spectra alone.", "The lines are at their harmonic, transverse frequencies. Stability away from Γ wasn't calculated. Intensities are areas, averaged over directions and for a mole of the formula as it's written. A relative one has the largest as 100, and is null where symmetry forbids the line. Brackets give the direction of the field that is absorbed. Only the main shares of the kinetic energy are given. A line with no motion named may still stretch bonds.", "The remaining notes are on the crystal's structure and ground state.", "The gap in r²SCAN is typically 20 to 30% too narrow, by our tests."], "structure": {"cell": {"a": 3.935, "c": 6.126}, "sites": [["La", "2d", "1/3", "2/3", 0.2461], ["O", "1a", 0, 0, 0], ["O", "2d", "1/3", "2/3", 0.6461]], "relaxed_in": "r²SCAN", "starting_structure": "a calculated one from the Materials Project"}, "values": {"infrared_active_lines": 4, "strongest_line_cm-1": 186, "its_intensity_km_per_mol": 2049, "total_intensity_km_per_mol": 4763, "highest_polar_longitudinal_frequency_cm-1": 558, "lines": [{"frequency_cm-1": 102, "symmetry": "Eg", "relative_intensity": null, "raman_active": true, "kinetic_energy": "La 98%"}, {"frequency_cm-1": 186, "symmetry": "Eu (⊥ c)", "relative_intensity": 100, "raman_active": false, "kinetic_energy": "O 91%", "motion": "stretches La–O"}, {"frequency_cm-1": 189, "symmetry": "A1g", "relative_intensity": null, "raman_active": true, "kinetic_energy": "La 94%"}, {"frequency_cm-1": 190, "symmetry": "A2u (∥ c)", "relative_intensity": 63, "raman_active": false, "kinetic_energy": "O 86%", "motion": "stretches La–O"}, {"frequency_cm-1": 358, "symmetry": "Eu (⊥ c)", "relative_intensity": 65, "raman_active": false, "kinetic_energy": "O 95%"}, {"frequency_cm-1": 391, "symmetry": "Eg", "relative_intensity": null, "raman_active": true, "kinetic_energy": "O 98%"}, {"frequency_cm-1": 392, "symmetry": "A1g", "relative_intensity": null, "raman_active": true, "kinetic_energy": "O 94%"}, {"frequency_cm-1": 441, "symmetry": "A2u (∥ c)", "relative_intensity": 5, "raman_active": false, "kinetic_energy": "O 99%"}]}, "ground_state": {"method": "r²SCAN", "program": "dft", "energy_above_hull_meV_per_atom": 0, "magnetic_order": "none"}, "notes_on_the_results": {"notes": ["The Born charges, as means over directions and each element's atoms, are 4.08 for La and −2.72 for O."]}, "run_times": {"this_property": ["r²SCAN DFPT Γ-point phonons, permittivity and Born charges with their ground state (5 atoms, 144 k-points): 1.7 min on 4 vCPUs (AMD EPYC)."]}}